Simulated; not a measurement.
{"step": "(CH3)2NNH2* → N(CH3)2* + NH2*", "covered_by": "N(CH3)2*, 5 in the cell, or 4.5 a nm²", "face": "Mo(110)", "about": "Part of a network of reactions for the thermal atomic layer deposition of Mo on itself. The slab was cut from the crystal at rev-vdW-DF2's lattice (a = 3.149 Å), and is 6.7 Å thick, with its lowest 50% of atoms held. In rev-vdW-DF2's tests of this slab with Cl, CO and an adatom, a finer k-mesh than the energies' moved an energy of adsorption by up to 0.03 eV (1.5%), a wider cell (where the site was the same) by 0.02 eV (0.8%), and more held layers by 0.02 eV (0.9%), where the percentages are of those energies' mean size. ", "method": "Plane-wave PAW DFT in our DFT code. rev-vdW-DF2 made the structures and vibrations, from starts that learned potentials proposed, and r²SCAN+rVV10, optB88-vdW and RPBE are single points on those structures. optB88-vdW is close kin to rev-vdW-DF2, so their agreement shows little. RPBE has no dispersion, so it binds large fragments too weakly, to the slab and to each other. A star marks what is adsorbed. Energies are electronic, with no zero-point energy unless they say so. PET-MAD ran with D3 dispersion. The slab is Mo64, with its lowest 32 atoms held, in a cell of 1.12 nm² by 25 Å, with a dipole correction. Its k-mesh is 2×2 shifted for structures and 3×3 for energies, which are extrapolated from a Gaussian smearing of 0.2 eV. Each energy had a search for lower electronic states. rev-vdW-DF2's also tested for a magnet, and the other methods have spin only where it found one. In a bond or a structure the slab's atoms are marked (s) and the layer's (l), and z is from the slab's highest atom under the layer alone. Atoms count as bonded within 1.22 times the sum of their covalent radii plus 0.1 Å, and hollows of different stacking aren't told apart. Wavenumbers are with the slab held still, so by the reduced mass the stretch of a bond to one of its atoms is too low, by up to about half where that atom is much the lighter. The layer is held still too, so the stretch of a heavy atom's bond to one of its light atoms can be several times too low. The layer's copies are spectators, and whatever the equation names is added to them. Every structure has that same count, which stay whole on the slab but are arranged anew, and its energy is taken against the layer alone, as its own search arranged it, which needn't be the lowest way. What is added can squeeze the spectators into the rest of a small cell, which can cost more than on a wide face at this coverage. Only a metal atom that is added, bare or in a complex, may bond to spectators, and not if one of its ligands is their like. Any other bond to one counts as another species, and so as another step. Whether such a layer would form, or last at a process's temperature, isn't tested here. Each reactant and product is at its lowest found, in a cell of its own with the whole layer.", "the_layer_alone_in_rev-vdW-DF2": {"copies_by_their_bonds": {"N to 2 Mo": 3, "H to 1 Mo; N to 2 Mo": 2}}, "search": "The learned potential PET-MAD began 18 scans and 40 guesses with the bonds half made, tried tops in 64 further arrangements of the spectators, and refined the lowest. DFT tried 2 of its lowest paths, and a lower one may exist. Moves between sites, of the spectators too, are taken to be faster than the step.", "known_errors": ["Against 15 barriers of small molecules on Ru, Rh, Ir and NiAl, derived from measurements (three are those of functionals that match molecular beams, one of them RPBE), the mean absolute error was 0.41 eV (46% of the mean size) in rev-vdW-DF2, 0.50 (55%) in r²SCAN+rVV10, 0.35 (39%) in optB88-vdW and 0.16 (18%) in RPBE. On average rev-vdW-DF2 put the 7 from the gas 0.56 eV (77%) too low, the 5 splittings on the surface 0.29 eV (31%) too low and the 3 recombinations 0.28 eV (22%) too high. In rev-vdW-DF2, 29 differences between them of over 0.2 eV (0.87 on average) were 58% off, and 86% had the right sign. So rev-vdW-DF2 missed our pass mark (0.2 eV and 25%, with differences under 50% off and 85% right in sign). RPBE met it. Trends between faces are barely tested. No measured case had a halogen, a precursor or a large ligand, or was on Mo or a silicide.", "That check is of clean faces. Among spectators only two values were checked, water's binding among O on Ru and CO's barrier to burning among O on Rh (with 0.44 of a layer, against the measured 0.5), and the mean absolute error was 0.18 eV (20% of the mean size) in rev-vdW-DF2, 0.33 (37%) in r²SCAN+rVV10, 0.18 (21%) in optB88-vdW and 0.27 (30%) in RPBE. These are too few for a pass.", "A lower arrangement may exist. A fragment that is no step's reactant has seldom had such a start.", "Of 161 random states and tops on covered faces, a search twice as long from another seed found one lower by over 0.1 eV for 29 (18%), by 1.12 eV at most, and only a higher one for 25. It found one for 1 of the 2 that had none.", "In 14 random cases with no spin in the narrower cells, VASP's r²SCAN+rVV10 gave the saddles' heights over their two ends within 0.008 eV of this program's on average (1.0% of their mean size), and 0.04 eV at worst."], "outcome": "On the lowest proposed path DFT couldn't converge this step's saddle, so the barrier is only an estimate, which may be too high or too low. The top is no stationary point: DFT relaxed it with its reacting coordinates held where PET-MAD's path was highest, and with springs on any other bond within the adsorbate that was about to part. ", "top_above_the_reactants_eV": {"clean": {"rev-vdW-DF2": 0.34, "r²SCAN+rVV10": 0.45, "optB88-vdW": 0.29, "RPBE": 0.32}}, "top_above_the_free_molecule_eV": {"clean": {"rev-vdW-DF2": -1.44, "r²SCAN+rVV10": -1.52, "optB88-vdW": -1.51, "RPBE": -0.29}}, "in_rev-vdW-DF2": {"apart": {"(CH3)2NNH2*": "N to 1 Mo", "NH2*": "N to 2 Mo"}, "at_the_top": {"bonds_to_the_slab_Å": {"N10–Mo(s)": [2.1]}, "own_bonds_Å": {"C1–N5": 1.42, "N5–C6": 1.44}, "bader_charge_e": -0.46, "bader_charges_e": {"C1": 0.35, "N5": -0.81, "C6": 0.34, "N10": -0.95}, "work_function_eV": {"the_layer_alone": 3.07, "with_it": 3.18}, "wavenumbers_cm-1": "258i 64 92 114 123 149 197 212 268 315 434 453 478 780 825 901 1008 1067 1080 1168 1188 1364 1374 1410 1414 1424 1428 1450 2766 2784 2843 2854 2858 2938 3345 3487", "to_the_nearest_spectators_Å": ["H11–H(l) 1.96", "H12–H(l) 1.97", "H4–H(l) 2.13"], "structure_Å": "C1 0.00 0.00 3.58; H2 -0.58 0.67 4.24; H3 1.07 0.07 3.89; H4 -0.09 0.40 2.54; N5 -0.52 -1.32 3.59; C6 0.06 -2.14 4.62; H7 -0.31 -1.82 5.62; H8 -0.24 -3.20 4.50; H9 1.17 -2.09 4.67; N10 0.34 -2.11 1.88; H11 1.26 -2.14 2.35; H12 -0.18 -2.94 2.14; Mo(s) 0.26 -1.51 -0.14; H(l) 2.97 -2.97 2.83; H(l) 1.03 -4.49 1.91; H(l) 1.10 2.16 2.75"}}, "notes": ["In RPBE the reactant lies above the free molecule at this structure, so barriers and rates from that state mean little there."], "doubts": ["The barrier to getting through the layer from the gas has no estimate here, and may be what limits this step."], "run_times": ["a search for a fragment's layers with the learned potential PET-MAD (136 atoms): 2,316 s on 16 vCPUs (AMD EPYC).", "anneals by molecular dynamics, and relaxations with a learned potential, and not DFT (109 atoms): 113 s on one shared H100.", "relaxations with a learned potential, and not DFT (109 atoms): 2 s on one shared H100.", "rev-vdW-DF2 relaxation of a slab in our DFT code, 5 runs (109 atoms): 74 to 183 s each on 16 vCPUs (AMD EPYC, Intel Xeon).", "rev-vdW-DF2 single point on a slab in our DFT code, with a search for lower electronic states, 3 runs (109 to 121 atoms): 50 to 528 s each on 16 vCPUs (AMD EPYC, Intel Xeon).", "a search for a fragment's poses with the learned potential PET-MAD (76 atoms): 251 s on 16 vCPUs (AMD EPYC).", "a search for a step's saddles with the learned potential PET-MAD, 2 runs (76 to 121 atoms): 866 to 2,384 s each on 16 vCPUs (AMD EPYC).", "a search for a fragment's poses among spectators with the learned potential PET-MAD (121 atoms): 930 s on 16 vCPUs (Intel Xeon).", "rev-vdW-DF2 search for a saddle and its ends in our DFT code, with the learned potential PET-MAD choosing the steps (121 atoms): 4,450 s on 16 vCPUs (AMD EPYC).", "r²SCAN+rVV10 single point on a slab in our DFT code, with a search for lower electronic states, 2 runs (109 to 121 atoms): 133 to 337 s each on 16 vCPUs (AMD EPYC, Intel Xeon).", "optB88-vdW single point on a slab in our DFT code, with a search for lower electronic states, 2 runs (109 to 121 atoms): 53 to 81 s each on 16 vCPUs (AMD EPYC, Intel Xeon).", "RPBE single point on a slab in our DFT code, with a search for lower electronic states, 2 runs (109 to 121 atoms): 45 to 82 s each on 16 vCPUs (AMD EPYC, Intel Xeon).", "rev-vdW-DF2 force constants of an adsorbate by finite differences in our DFT code, 2 runs (121 atoms): 480 to 1,131 s each on 16 vCPUs (AMD EPYC, Intel Xeon)."]}